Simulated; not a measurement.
{"formula": "Cu13P2", "space_group": "P-1", "property": "relaxed structure and formation energy", "method": {"name": "r²SCAN", "program": "dft", "known_error": "On alloys and other crystals with few anions or none in our tests, it missed measured formation enthalpies by 0.05 eV per atom and volumes by 1.5% on average. Its competing phases and elements may have used any of our builds. Put on one zero, their energies agreed within 0.13 meV per atom in nine of ten, but about one magnetic run in fifty ended in another state."}, "notes": ["The hull is built from a list of measured and predicted phases of these elements, in the same method. Most of those were relaxed by a learned potential and then loosely by DFT, which in a few left the potential's cell as it was.", "In our tests the cohesive energies of 22 transition metals missed by 0.4 eV per atom on average, and a compound carries its elements' errors in proportion.", "The states at the Fermi level are averaged over about 0.1 eV.", "A label such as Cu1 counts that element's sites, in the structure's order.", "The formation energy is relative to fcc Cu and black P (measured enthalpies usually start from red P or else from white P, which lies higher).", "Our list of phases has no other structure of this formula, so none was compared."], "values": {"formation_energy_eV_per_atom": 0.017, "energy_above_hull_meV_per_atom": 66, "cohesive_energy_eV_per_atom": 3.81, "band_gap_eV": 0.0, "states_at_fermi_level_per_eV_per_atom": 0.23, "unenhanced_sommerfeld_coefficient_mJ_per_K2_per_mol_of_atoms": 0.53, "density_g_per_cm3": 8.25, "volume_Å3_per_atom": 11.91, "magnetic_order": "none", "dimensions_of_bonding": 3, "is_polar": false, "nearest_neighbours_Å": {"Cu–P": 2.24, "Cu–Cu": 2.41}, "neighbours": {"Cu1": "2 P at 2.33 Å and 10 Cu at 2.50 to 2.81 Å", "Cu2": "2 P at 2.32 and 2.34 Å and 7 Cu at 2.43 to 2.71 Å", "Cu3": "2 P at 2.30 and 2.62 Å and 10 Cu at 2.49 to 2.90 Å", "Cu4": "11 Cu at 2.44 to 2.82 Å", "Cu5": "1 P at 2.34 Å and 11 Cu at 2.42 to 2.84 Å", "Cu6": "1 P at 2.24 Å and 10 Cu at 2.41 to 2.81 Å", "Cu7": "2 P at 2.32 and 2.54 Å and 10 Cu at 2.46 to 2.81 Å", "P": "9 Cu at 2.24 to 2.62 Å"}, "lowest_mixture_of_other_formulas": [{"formula": "Cu", "share_of_atoms": 0.6}, {"formula": "Cu2P", "space_group": "Fm-3m", "share_of_atoms": 0.4, "formation_energy_eV_per_atom": -0.123, "structure_is_from": "Alexandria"}], "energy_above_that_mixture_meV_per_atom": 66}, "structure": {"cell": {"a": 4.859, "b": 6.136, "c": 6.656, "alpha": 66.02, "beta": 86.76, "gamma": 80.21}, "sites": [["Cu", "1a", 0, 0, 0], ["Cu", "2i", 0.0425, 0.5062, 0.6972], ["Cu", "2i", 0.2472, 0.9907, 0.6179], ["Cu", "2i", 0.2617, 0.6114, 0.9677], ["Cu", "2i", 0.2568, 0.1776, 0.1967], ["Cu", "2i", 0.4466, 0.1942, 0.8476], ["Cu", "2i", 0.4641, 0.3832, 0.3866], ["P", "2i", 0.1699, 0.7789, 0.3593]], "relaxed_in": "r²SCAN", "before_relaxation": {"source": "a calculated one from the Alexandria database", "space_group": "P-1", "cell": {"a": 4.929, "b": 6.168, "c": 6.761, "alpha": 66.02, "beta": 87.15, "gamma": 80.32}, "sites": [["Cu", "1a", 0, 0, 0], ["Cu", "2i", 0.0376, 0.5219, 0.6905], ["Cu", "2i", 0.2332, 0.9914, 0.6187], ["Cu", "2i", 0.2593, 0.6092, 0.9708], ["Cu", "2i", 0.2662, 0.169, 0.2018], ["Cu", "2i", 0.4357, 0.1969, 0.8461], ["Cu", "2i", 0.4677, 0.3778, 0.3901], ["P", "2i", 0.1751, 0.7716, 0.3509]]}}, "notes_on_the_results": {"notes": ["DFT reaches this structure both by itself and after a learned potential has taken the relaxation's first steps. No distortion of lower symmetry was looked for, except any that an order of spins or orbitals brings, so the crystal may be unstable against one.", "No lower state came from starting with parallel spins."]}, "run_times": {"relaxation_and_ground_state": ["The learned potential PET-MAD, first guess at the structure, which DFT may not use (15 atoms): 17 s on 4 vCPUs (AMD EPYC).", "r²SCAN single point, 6 runs (15 atoms): from 8 s (200 k-points, light settings) to 37 s (200 k-points, spin-polarised, light settings) on 16 vCPUs, summing to 2.2 min.", "r²SCAN relaxation, 2 runs (15 atoms): 18 s (96 k-points, 5 steps) and 93 s (210 k-points, 14 steps) on 16 vCPUs (Intel Xeon).", "r²SCAN single point with band energies (15 atoms, 280 k-points, bands at 650 k-points): 86 s on 16 vCPUs (Intel Xeon).", "Together these used 89 vCPU-minutes."]}}